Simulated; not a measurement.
{"formula": "Cd4BeTe5", "space_group": "I-4", "property": "surface energy and band edges", "of": {"face": "(1 0 1)", "terminations": ["Te, with Cd at 0.22 Å beneath it as cut", "CdTe, with Cd at 1.08 Å beneath it as cut"]}, "method": {"name": "r²SCAN+rVV10 on a slab", "program": "dft"}, "notes": ["The cut breaks 6.8 Cd–Te (2.81 to 2.82 Å) and 1.7 Be–Te (2.46 Å) bonds per nm², for the two new faces together.", "The slab's two sides differ, so its energy and stress are their means, and any pair of numbers is in the order of the terminations.", "The slab is bare and stoichiometric. A learned potential (PET-OMat) chose its cut.", "The values leave out spin–orbit coupling.", "The remaining notes are on the crystal's structure and ground state.", "The gap in r²SCAN+rVV10 is typically 20 to 30% too narrow, by our tests.", "With spin–orbit coupling a gap in r²SCAN+rVV10 is usually too narrow, so it needn't be nearer the real one than the gap without."], "caution": "Some of these results are doubtful; see the notes after them.", "structure": {"cell": {"a": 9.977, "c": 6.362}, "sites": [["Cd", "8g", 0.1027, 0.2914, 0.4993], ["Be", "2a", 0, 0, 0], ["Te", "2c", 0, 0.5, 0.25], ["Te", "8g", 0.0872, 0.817, 0.7801]], "relaxed_in": "r²SCAN+rVV10", "starting_structure": "a calculated one, made by putting other elements into a structure from the Materials Project or the Crystallography Open Database and relaxing it with the learned potential PET-OMat", "slab": {"atoms": 40, "thickness_A": 21.5, "surface_cell": {"a": 7.74, "b": 7.74, "gamma": 80.3}}}, "values": {"mean_surface_energy_J_per_m2": null, "ionisation_energy_eV": null, "electron_affinity_eV": null}, "ground_state": {"method": "r²SCAN+rVV10", "program": "dft", "energy_above_hull_meV_per_atom": 11, "magnetic_order": "none"}, "notes_on_the_results": {"notes": ["As cut, the slab has an electric field inside, from a polar cut or from charge that passes between its sides, and it wasn't relaxed. Another termination of this face needn't have one. Such a field tilts a slab's levels, and makes its energy depend on its thickness. So its figures are unreliable, and none is given as a value."], "on_the_method": {"known_error": "None applies, since it gives no value."}}, "run_times": {"this_property": ["The learned potential PET-OMat, first guess at the structure, which DFT may not use (10 atoms): 9 s on 4 vCPUs (Intel Xeon).", "The learned potential PET-OMat, screening and relaxations of candidate slabs, 4 runs (at most 128 atoms): from 57 s (1 face) to 5.7 min (15 faces) on 16 vCPUs, summing to 8.9 min.", "r²SCAN+rVV10 relaxation in a fixed cell (50 atoms, 3 k-points, cell with vacuum, 4 steps): 3.7 min on 4 vCPUs (Intel Xeon Platinum 8259CL).", "r²SCAN+rVV10 relaxation in a fixed cell, 5 runs (cell with vacuum): from 63 s (50 atoms, 3 k-points, 4 steps) to 2.5 min (80 atoms, 3 k-points, 5 steps) on 16 vCPUs, summing to 9.4 min.", "r²SCAN+rVV10 single point, 13 runs: from 23 s (50 atoms, 2 k-points, cell with vacuum) to 3.1 min (40 atoms, 49 k-points, cell with vacuum) on 16 vCPUs, summing to 19 min.", "r²SCAN+rVV10 single point, 5 runs: from 19 s (10 atoms, 45 k-points) to 46 s (20 atoms, 32 k-points) on 4 vCPUs, summing to 2.7 min.", "r²SCAN+rVV10 single point (80 atoms, 4 k-points, cell with vacuum): 5 s on one H100 GPU.", "r²SCAN+rVV10 single point with band energies, 3 runs (cell with vacuum): from 4.8 min (80 atoms, 4 k-points, bands at 10 k-points) to 5.9 min (60 atoms, 8 k-points, bands at 14 k-points) on 16 vCPUs (AMD EPYC), summing to 16 min.", "r²SCAN+rVV10 single point with band energies (10 atoms, 45 k-points, bands at 1 k-point): 11 s on 4 vCPUs (Intel Xeon Platinum 8488C).", "HSE06 single point (10 atoms, 45 k-points): 16 s on 16 vCPUs (AMD EPYC).", "HSE06 single point (50 atoms, 2 k-points, cell with vacuum): 56 min on 32 vCPUs (AMD EPYC).", "HSE06 single point, 2 runs (2 k-points, cell with vacuum): 12 min (40 atoms) and 31 min (50 atoms) on 16 vCPUs (AMD EPYC).", "Together these used 56 vCPU-hours and 5 s of an H100.", "These runs were for 5 cuts of its faces together."]}}